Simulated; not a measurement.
{"formula": "Ta3P", "space_group": "P4_2/n", "property": "plasma frequency and Fermi velocity", "method": {"name": "r²SCAN", "program": "The DFT code and BoltzTraP2 26.3.1", "known_error": "In our tests on 28 metals, its plasma frequencies missed the measured ones by 13% in the median and were mostly too high, most of all in the magnets Fe and FeSn, at 1.7 and 2.6 times the measured."}, "notes": ["BoltzTraP2 interpolated the bands from 3035 irreducible k-points. The sums over the Fermi surface are at 300 K, without spin–orbit coupling. The plasma frequency is Drude's, unscreened. All electrons are taken to have one mean free path λ, which isn't calculated. Correlations that make electrons heavier are left out."], "structure": {"origin_choice": 2, "cell": {"a": 10.165, "c": 5.027}, "sites": [["Ta", "8g", 0.0442, 0.5536, 0.2459], ["Ta", "8g", 0.1045, 0.2452, 0.0063], ["Ta", "8g", 0.1552, 0.6596, 0.7405], ["P", "8g", 0.0425, 0.2397, 0.5083]], "relaxed_in": "r²SCAN", "starting_structure": "a measured one from the Crystallography Open Database"}, "values": {"plasma_frequency_eV": 2.22, "rms_fermi_velocity_1e5_m_per_s": 2.45, "resistivity_times_mean_free_path_1e-16_ohm_m2": 26.5, "lowest_plasma_frequency_eV": 2.17, "highest_plasma_frequency_eV": 2.32, "resistivity_times_mean_free_path_along_best_axis_1e-16_ohm_m2": 26.0, "resistivity_times_mean_free_path_along_worst_axis_1e-16_ohm_m2": 26.7}, "ground_state": {"method": "r²SCAN", "program": "dft", "energy_above_hull_meV_per_atom": 0, "magnetic_order": "none"}, "notes_on_the_results": {"notes": ["The plasma frequency is 2.17 eV in the ab plane and 2.32 along c, with a root mean square of 2.22. On their own k-mesh, these sums have 0.51 states per eV and atom at the Fermi level.", "The resistivity times λ is 26.7 × 10⁻¹⁶ Ω m² in the ab plane and 26.0 along c, with a harmonic mean of 26.5."]}, "run_times": {"this_property": ["r²SCAN single point with band energies, 16 runs (32 atoms, 80 k-points): from 20 s (bands at 30 k-points) to 3.2 min (bands at 540 k-points) on 16 vCPUs, summing to 26 min.", "BoltzTraP2, band interpolation and Boltzmann transport, 6 runs (32 atoms, 12 bands): from 3 s (30 irreducible k-points) to 79 s (3,035 irreducible k-points) on 4 vCPUs, summing to 1.7 min.", "Together these used 7.0 vCPU-hours."]}}